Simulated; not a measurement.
{"formula": "AgMn2I6", "space_group": "P-31m", "property": "relaxed structure and formation energy", "method": {"name": "r²SCAN+U+rVV10 (U = 1.7 eV on Mn)", "program": "dft", "known_error": "On oxides and halides with a U in our tests, it missed measured formation enthalpies by 0.03 eV per atom and volumes by 2% on average. Its competing phases and elements may have used any of our builds. Put on one zero, their energies agreed within 0.13 meV per atom in nine of ten, but about one magnetic run in fifty ended in another state."}, "notes": ["A learned potential took the relaxation's first steps, and DFT finished it. No distortion of lower symmetry was looked for, except any that an order of spins or orbitals brings, so the crystal may be unstable against one.", "The values with spin–orbit coupling rest on a further run, with no atom moved and the spins started along c. All the others leave it out.", "The hull is built from a list of measured and predicted phases of these elements, in the same method. Most of those were relaxed by a learned potential and then loosely by DFT, which in a few left the potential's cell as it was.", "The energies of the metals with a U, and of O₂, F₂ and Cl₂, each have a shift that is fitted to measured formation enthalpies.", "The states at the Fermi level are averaged over about 0.1 eV.", "The formation energy is relative to fcc Ag, Mn's fitted energy and solid I₂.", "Our list of phases has no other structure of this formula, so none was compared.", "r²SCAN+U+rVV10 can choose the wrong magnetic order, or give one to a crystal that really has none."], "caution": "Some of these results are doubtful; see the notes after them.", "values": {"formation_energy_eV_per_atom": -0.559, "energy_above_hull_meV_per_atom": 66, "band_gap_eV": 0.0, "states_at_fermi_level_per_eV_per_atom": 0.53, "unenhanced_sommerfeld_coefficient_mJ_per_K2_per_mol_of_atoms": 1.25, "density_g_per_cm3": 5.5, "volume_Å3_per_atom": 32.84, "magnetic_order": "ferromagnetic", "kind_of_order_is_decided_in_this_method": true, "net_moment_μB_per_formula_unit": 9.0, "formation_energy_with_spin_orbit_eV_per_atom": -0.552, "band_gap_with_spin_orbit_eV": 0.0, "states_at_fermi_level_with_spin_orbit_per_eV_per_atom": 0.64, "dimensions_of_bonding": 3, "is_polar": false, "nearest_neighbours_Å": {"Mn–I": 2.87, "Ag–I": 2.98}, "neighbours": {"Ag": "6 I at 2.98 Å [AgI₆ octahedron]", "Mn": "6 I at 2.87 Å [MnI₆ octahedron]", "I": "2 Mn at 2.87 Å and 1 Ag at 2.98 Å"}, "lowest_mixture_of_other_formulas": [{"formula": "MnI2", "space_group": "P-3m1", "share_of_atoms": 0.667, "formation_energy_eV_per_atom": -0.848, "structure_is_from": "the Materials Project"}, {"formula": "AgI", "space_group": "P6_3mc", "share_of_atoms": 0.222, "formation_energy_eV_per_atom": -0.269, "structure_is_from": "the Materials Project"}, {"formula": "I2", "share_of_atoms": 0.111}], "energy_above_that_mixture_meV_per_atom": 66}, "structure": {"cell": {"a": 7.153, "c": 6.67}, "sites": [["Ag", "1a", 0, 0, 0], ["Mn", "2d", "1/3", "2/3", 0.5], ["I", "6k", 0.3435, 0, 0.2533]], "relaxed_in": "r²SCAN+U+rVV10 (U = 1.7 eV on Mn)", "before_relaxation": {"source": "a calculated one from the Alexandria database", "space_group": "P-31m", "cell": {"a": 7.168, "c": 6.792}, "sites": [["Ag", "1a", 0, 0, 0], ["Mn", "2d", "1/3", "2/3", 0.5], ["I", "6k", 0.3504, 0, 0.2611]]}}, "notes_on_the_results": {"notes": ["Through its 6 I, Ag shares corners with 12 Mn. Through its 6 I, Mn shares edges with 3 Mn, and corners with 6 Ag.", "Occupations of the d shells' natural orbitals, out of 1 for each spin, with U = 1.7 eV on Mn: Mn, majority 1.00 × 3, 0.98 × 2 and minority 0.13 × 2, 0.03 × 3.", "The electrons with a U may settle in several states, and this is the lowest that a search found in this cell.", "The crystal comes out as a metal with its U, which suits insulators: a U favours moments, and an order of charges or orbitals that would open a gap can be missed."]}, "run_times": {"relaxation_and_ground_state": ["The learned potential PET-OMat, first guess at the structure, which DFT may not use (9 atoms): 7 s on 4 vCPUs (Intel Xeon).", "r²SCAN+U+rVV10 single point, 14 runs (9 atoms, spin-polarised): from 11 s (3×3×3 k-mesh, light settings) to 44 s (4×4×4 k-mesh, light settings) on 4 vCPUs (Intel Xeon), summing to 6.3 min.", "r²SCAN+U+rVV10 single point, 11 runs (spin-polarised): from 8 s (18 atoms, 48 k-points, light settings) to 2.2 min (18 atoms, 192 k-points) on 16 vCPUs (Intel Xeon), summing to 7.0 min.", "r²SCAN+U+rVV10 search for the lowest filling of the orbitals, 2 runs (9 atoms, 12 k-points, spin-polarised, light settings): 24 to 25 s each on 4 vCPUs (Intel Xeon).", "r²SCAN+U+rVV10 relaxation, 3 runs (spin-polarised): from 22 s (9 atoms, 150 k-points, 5 steps) to 2.7 min (18 atoms, 75 k-points, 8 steps) on 16 vCPUs (Intel Xeon), summing to 5.2 min.", "r²SCAN+U+rVV10 single point with band energies, 2 runs (9 atoms, 384 k-points, spin-polarised): 34 s (bands at 24 k-points) and 79 s (bands at 114 k-points) on 16 vCPUs (Intel Xeon).", "r²SCAN+U+rVV10 single point with density of states (9 atoms, 80 k-points, 640-point k-mesh for the density of states, spin-polarised): 14 s on 16 vCPUs (Intel Xeon).", "r²SCAN+U+rVV10+SOC single point with density of states (9 atoms, 80 k-points, 640-point k-mesh for the density of states): 88 s on 16 vCPUs (Intel Xeon).", "Together these used 4.7 vCPU-hours."]}}